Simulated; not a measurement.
{"formula": "YbAcS3", "space_group": "Cmcm", "property": "magnetic ground state among collinear orders", "method": {"name": "r²SCAN", "program": "dft", "known_error": "On compounds of Ce, Yb and the actinides in our tests, it told rightly whether a magnet has a net moment or is an antiferromagnet in 29 of 41, and gave moments to 30 of 43 that have no magnetic order."}, "notes": ["The moments are spins alone, and a site's is that within a sphere whose radius is about 0.4 of its atom's shortest bond.", "A label such as S1 counts that element's sites, in the structure's order.", "The values with spin–orbit coupling rest on a further run, with no atom moved and the spins started along c. All the others leave it out.", "r²SCAN binds trivalent Yb too weakly, by about 0.6 eV for each Yb atom beyond its usual error, and divalent YbCl₂ by 0.4, in our tests against measurement. It also puts Yb's filled 4f levels too high, which narrows the gap of a compound of divalent Yb or closes it.", "Beside the open 4f shell of trivalent Ce, Eu or Yb, the gap in r²SCAN usually opens at the 4f levels, and was 4 to 8 times too narrow in our tests on five oxides."], "caution": "Some of these results are doubtful; see the notes after them.", "values": {"magnetic_order": "antiferromagnetic", "kind_of_order_is_decided_in_this_method": true, "net_moment_μB_per_formula_unit": 0.0, "site_moments_μB": {"Yb": [0.73, -0.73], "S1": [0.04, -0.04]}, "with_spin_orbit": {"sizes_of_spin_moments_μB": {"Yb": 0.66}}, "without_it_on_the_same_k_points": {"sizes_of_spin_moments_μB": {"Yb": 0.73}}, "list_of_orders": [{"order": "the ground state's order (spins opposed in all of the Yb–Yb pairs at 4.05 Å, none at 4.88 Å and half at 6.68 Å)", "energy_meV_per_magnetic_atom": -15.9}, {"order": "spins opposed in all of the Yb–Yb pairs at 4.05 Å, half at 4.88 Å and half at 6.68 Å", "energy_meV_per_magnetic_atom": -15.7}, {"order": "spins opposed in all of the Yb–Yb pairs at 4.05 Å, all at 4.88 Å and half at 6.68 Å", "energy_meV_per_magnetic_atom": -14.4}, {"order": "spins opposed in none of the Yb–Yb pairs at 4.05 Å, none at 4.88 Å and all at 6.68 Å", "energy_meV_per_magnetic_atom": -1.9}, {"order": "parallel spins", "energy_meV_per_magnetic_atom": 0}]}, "structure": {"cell": {"a": 4.046, "b": 12.727, "c": 9.756}, "sites": [["Yb", "4a", 0, 0, 0], ["Ac", "4c", 0, 0.2545, 0.25], ["S", "4c", 0, 0.9245, 0.25], ["S", "8f", 0, 0.3606, 0.5592]], "relaxed_in": "r²SCAN", "starting_structure": "a guess, made by putting other elements into another crystal's structure, and relaxing or resizing it with learned potentials"}, "ground_state": {"method": "r²SCAN", "program": "dft", "energy_above_hull_meV_per_atom": 8}, "notes_on_the_results": {"notes": ["By their coarse meshes of k-points, the list's energies can be several meV off.", "Spins are opposed in all of the Yb–Yb pairs at 4.05 Å and in none at 4.88 Å. The spins form alternating (110) layers, 3.9 Å apart.", "This is the lowest state found from ten collinear starts. The list's distances and energies, per Yb, are from rougher runs with fewer k-points, on the structure relaxed from parallel spins. With the full k-points, and relaxed only where that promised a gain, this state lies 16.4 meV per Yb below parallel spins. Relaxing this order promised next to no gain, so its structure is the one to which the parallel start relaxed. The list leaves out further states, from −1.2 up."]}}